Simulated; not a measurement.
{"formula": "Sn3Ir2S3", "space_group": "R-3", "property": "band gap", "method": {"name": "HSE06, without phonons or spin–orbit coupling, but for the values that name the coupling", "program": "dft", "known_error": "In our tests on nine compounds of Pd, Pt or Ir without moments, none an oxide, fluoride or chloride, HSE06 missed the measured gap by 0.3 eV on average, either way."}, "notes": ["In our tests on eight semiconductors of Ru or Ir, HSE06's gaps were 0.3 eV wider than measured on average, and r²SCAN's were the nearer in six.", "The change that spin–orbit coupling makes to the gap is from HSE06 made self-consistent with it.", "Coordinates of k are in the reciprocal axes of the conventional cell."], "structure": {"cell": {"a": 12.376, "c": 15.187}, "sites": [["Sn", "18f", 0.0163, 0.1768, 0.3395], ["Sn", "18f", 0.0587, 0.6008, 0.6031], ["Ir", "6c", 0, 0, 0.2416], ["Ir", "18f", 0, 0.4983, 0.2414], ["S", "18f", 0.0178, 0.1819, 0.8348], ["S", "18f", 0.0517, 0.6002, 0.1002]], "relaxed_in": "r²SCAN", "starting_structure": "a calculated one from the Alexandria database"}, "values": {"band_gap_eV": 1.31, "gap_type": "indirect", "valence_top_at": "Γ", "conduction_bottom_at": "zone-boundary point k = (0, 0, 1.5)", "least_direct_gap_eV": 1.36, "least_direct_gap_at": "Γ", "band_gap_with_spin_orbit_eV": 1.34, "least_direct_gap_with_spin_orbit_eV": 1.4}, "ground_state": {"method": "r²SCAN", "program": "dft", "energy_above_hull_meV_per_atom": 0, "band_gap_eV": 0.96, "band_gap_with_spin_orbit_eV": 0.99, "magnetic_order": "none"}, "run_times": {"this_property": ["HSE06 single point with band energies (32 atoms, 3×3×3 k-mesh, bands at 4 k-points): 52 s on 32 vCPUs (AMD EPYC).", "HSE06 single point (32 atoms, 3×3×3 k-mesh): 2.5 min on 32 vCPUs (AMD EPYC).", "HSE06 single point (32 atoms, 2×2×2 k-mesh): 12 s on 16 vCPUs (AMD EPYC).", "HSE06+SOC single point (32 atoms, 2×2×2 k-mesh): 97 s on 32 vCPUs (AMD EPYC).", "Together these used 2.7 vCPU-hours."]}}